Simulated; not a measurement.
{"formula": "MgAu6Zn12", "space_group": "R-3", "property": "orbital make-up of the electronic states", "method": {"name": "r²SCAN, with Löwdin's projections of the states", "program": "our DFT code", "known_error": "In our tests on 61 crystals, our DFT code and VASP agreed within 0.05 eV on a centre and 1 point on a share nine times in ten, but another choice of orbitals often changes a share by 10 to 60% of itself, and typically moves a centre by 0.1 eV, or by 0.3 for an early metal's d and 0.7 for a metal's p."}, "notes": ["Our DFT code projects the states on free atoms' orbitals, made orthogonal by Löwdin's method, and our own script averages over energy, so counts and shares are approximate.", "A shell's centre is the mean energy of the middle 80% of its filled states, over all its element's atoms, and its marks are the means around their 10% and 90% points. Its count includes its share of the bonds, so a formally empty shell has one too.", "In our tests against measurement (in arXiv:1505.05245 and arXiv:2007.11150), r²SCAN put the d states of Zn and Cd 1.6 to 3.2 eV too high.", "Energies are from the Fermi level, and states are counted down to −12 eV, or −17 for Zn 3d. A shell may have gaps between its marks, so its centre is a mean and needn't be a level. Weight in a distant band can pull a mark far out, and the centre too.", "Densities of states are of both spins, and are converged to about 5%, except beside narrow peaks and in dips. Those at the Fermi level are averaged over about 0.1 eV, so beside a steep edge they take in its tail.", "These states are calculated without spin–orbit coupling, which would split Au 5d."], "caution": "Some of these results are doubtful; see the notes after them.", "structure": {"cell": {"a": 9.376, "c": 11.88}, "sites": [["Mg", "3a", 0, 0, 0], ["Au", "18f", 0.0188, 0.4224, 0.7179], ["Zn", "18f", 0.0551, 0.8422, 0.4143], ["Zn", "18f", 0.0619, 0.1826, 0.7982]], "relaxed_in": "r²SCAN", "starting_structure": "a calculated one from the Alexandria database"}, "values": {"filled_shells": {"Au 5d": {"electrons_per_atom": 9.8, "centre_eV": -5.33, "lower_mark_eV": -7.2, "upper_mark_eV": -4.0}, "Zn 3d": {"electrons_per_atom": 10.0, "centre_eV": -7.81, "lower_mark_eV": -8.3, "upper_mark_eV": -7.0}}, "states_at_the_fermi_level_per_eV_per_atom": 0.24, "mean_states_per_eV_per_atom_in_ranges_from_the_fermi_level": {"−1.5 to 0 eV": 0.27, "−0.3 to 0 eV": 0.24, "0 to 0.3 eV": 0.22, "0 to 1.5 eV": 0.22}, "shares_at_the_fermi_level_percent": {"Au 5d": 6, "Zn 3d": 1, "the rest": 93}, "states_at_the_fermi_level_per_eV_per_atom_of_its_element": {"Au 5d": 0.045, "Zn 3d": 0.005}}, "ground_state": {"method": "r²SCAN", "program": "our DFT code", "energy_above_hull_meV_per_atom": 46, "magnetic_order": "none"}, "notes_on_the_results": {"notes": ["Within 1.5 eV of the Fermi level the density of states, per eV and atom and averaged over about 0.1 eV, is highest (0.34) at −1.30 eV. Within 1.5 eV of the Fermi level it is lowest (0.16) at +0.40 eV.", "The rest of the states lies in shells that aren't named, such as most elements' outer s, or in no orbital, as between the atoms. At the Fermi level it is so large that the named shells are a poor description. Most metals' empty p shells aren't projected on, so their neighbours' counts and shares take in part of that weight."]}, "run_times": {"this_property": ["Our DFT code, r²SCAN single point with density of states (19 atoms, 6×6×6 k-mesh, 10×10×10 k-mesh for the density of states): 50 s on 16 vCPUs (Intel Xeon)."]}}